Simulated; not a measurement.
{"formula": "Rb2Ti(BO3)2", "space_group": "R-3m", "property": "relaxed structure and formation energy", "method": {"name": "r²SCAN", "program": "dft", "known_error": "On oxides and halides in our tests, it missed measured formation enthalpies by 0.07 eV per atom and volumes by 1% on average. Its competing phases and elements may have used any of our builds. Put on one zero, their energies agreed within 0.13 meV per atom in nine of ten, but about one magnetic run in fifty ended in another state."}, "notes": ["A learned potential took the relaxation's first steps, and DFT finished it. No distortion of lower symmetry was looked for, except any that an order of spins or orbitals brings, so the crystal may be unstable against one.", "The hull is built from a list of measured and predicted phases of these elements, in the same method. Most of those were relaxed by a learned potential and then loosely by DFT, which in a few left the potential's cell as it was.", "In our tests the cohesive energies of 22 transition metals missed by 0.4 eV per atom on average, and a compound carries its elements' errors in proportion.", "Our list of phases has no other structure of this formula, so none was compared.", "The gap in r²SCAN is typically 20 to 30% too narrow, by our tests."], "structure": {"cell": {"a": 5.173, "c": 18.343}, "sites": [["Rb", "6c", 0, 0, 0.209], ["Ti", "3a", 0, 0, 0], ["B", "6c", 0, 0, 0.3931], ["O", "18h", 0.1539, 0.8461, 0.6047]], "relaxed_in": "r²SCAN", "before_relaxation": {"source": "a calculated one from the Alexandria database", "space_group": "R-3m", "cell": {"a": 5.219, "c": 18.866}, "sites": [["Rb", "6c", 0, 0, 0.2108], ["Ti", "3a", 0, 0, 0], ["B", "6c", 0, 0, 0.392], ["O", "18h", 0.1537, 0.8463, 0.6058]]}}, "values": {"formation_energy_eV_per_atom": -2.679, "energy_above_hull_meV_per_atom": 24, "cohesive_energy_eV_per_atom": 5.92, "band_gap_eV": 2.3, "gap_is_direct": true, "least_direct_gap_eV": 2.3, "density_g_per_cm3": 3.94, "volume_Å3_per_atom": 12.88, "magnetic_order": "none", "dimensions_of_bonding": 3, "is_polar": false, "nearest_neighbours_Å": {"B–O": 1.38, "Ti–O": 1.97, "Rb–O": 2.83}, "neighbours": {"Rb": "9 O (6 at 2.83 and 3 at 3.14 Å) [3 more O at 3.68 Å]", "Ti": "6 O at 1.97 Å [TiO₆ octahedron]", "B": "3 O at 1.38 Å", "O": "1 B at 1.38 Å, 1 Ti at 1.97 Å (B–O–Ti 143°) and 3 Rb (2 at 2.83 and 1 at 3.14 Å)"}, "shortest_distances_of_other_pairs_Å": {"Rb–B": 3.21, "Rb–Rb": 3.37, "Rb–Ti": 3.76}, "lowest_mixture_of_other_formulas": [{"formula": "RbBO2", "space_group": "R-3c", "share_of_atoms": 0.364, "formation_energy_eV_per_atom": -2.44, "structure_is_from": "the Materials Project"}, {"formula": "Rb2Ti4O9", "space_group": "C2/m", "share_of_atoms": 0.341, "formation_energy_eV_per_atom": -3.107, "structure_is_from": "Alexandria"}, {"formula": "Rb2B4O7", "space_group": "P-1", "share_of_atoms": 0.295, "formation_energy_eV_per_atom": -2.558, "structure_is_from": "the Materials Project"}], "energy_above_that_mixture_meV_per_atom": 24}, "notes_on_the_results": {"notes": ["Through its 6 O, Ti shares corners with 6 B. Through its 3 O, B shares corners with 3 Ti. That count leaves out Rb.", "The formation energy is relative to bcc Rb, ω-Ti (lower in r²SCAN than its usual form), α-rhombohedral B and O₂ molecules.", "No moments survive from a start with parallel spins.", "The band gap is direct, at Γ."]}, "run_times": {"relaxation_and_ground_state": ["The learned potential PET-MAD, first guess at the structure, which DFT may not use (11 atoms): 11 s on 4 vCPUs (AMD EPYC).", "r²SCAN single point, 2 runs (11 atoms): 9 s (108 k-points, spin-polarised) and 10 s (245 k-points) on 4 vCPUs (Intel Xeon).", "r²SCAN relaxation (11 atoms, 108 k-points, 5 steps): 15 s on 4 vCPUs (Intel Xeon).", "r²SCAN single point with band energies, 2 runs (11 atoms, 108 k-points): 9 s (bands at 13 k-points) and 11 s (bands at 60 k-points) on 4 vCPUs (Intel Xeon).", "Together these used 4.3 vCPU-minutes."]}}